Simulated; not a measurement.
{"formula": "Cs2BaCeSe4", "space_group": "P2/m", "property": "effective masses", "method": {"name": "r²SCAN+rVV10 without spin–orbit coupling or phonons, as the bare bands' conductivity masses, averaged over each edge's carriers at 300 K", "program": "The DFT code and BoltzTraP2 26.3.1"}, "notes": ["A carrier's mass is the harmonic mean over directions.", "The distance to the next band is the least at one k-point, among the states within 0.1 eV of the edge.", "A density-of-states mass gives the effective density of states at 300 K, and can lie under the conductivity mass where a band isn't parabolic.", "Values are capped at 50 mₑ. A heavier mass is only rough, and the interpolation's noise can make it far too light.", "Coordinates of k are in the reciprocal axes of the conventional cell.", "The remaining notes are on the crystal's structure and ground state.", "r²SCAN leaves the 4f electron of trivalent Ce at the Fermi level, which can make an insulator a metal. A partly filled 4f shell has several states in r²SCAN, and a calculation can end in one that is up to 0.1 eV per atom above the lowest."], "caution": "Some of these results are doubtful; see the notes after them.", "structure": {"cell": {"a": 7.921, "b": 4.488, "c": 8.658, "beta": 107.26}, "sites": [["Cs", "1a", 0, 0, 0], ["Cs", "1e", 0.5, 0.5, 0], ["Ba", "1f", 0, 0.5, 0.5], ["Ce", "1g", 0.5, 0, 0.5], ["Se", "2m", 0.2704, 0, 0.6955], ["Se", "2n", 0.2976, 0.5, 0.3118]], "relaxed_in": "r²SCAN+rVV10", "starting_structure": "a calculated one from the Alexandria database"}, "values": {"electron_mass_mₑ": 21, "electron_masses_by_direction_mₑ": {"along b": 7.4, "along [101]": "over 50", "at 5° from [10−1]": "over 50"}, "electron_density_of_states_mass_mₑ": 19, "effective_density_of_conduction_states_at_300_K_per_cm3": 2.1e+21, "conduction_bottom_at": "zone-boundary point k = (0, 0.5, 0.5)", "distance_to_the_next_conduction_band_eV": 0.0, "hole_mass_mₑ": 0.96, "hole_masses_by_direction_mₑ": {"at 3° from a": 0.7, "along b": 1.1, "at 3° from the normal to the ab plane": 1.2}, "hole_density_of_states_mass_mₑ": 0.92, "effective_density_of_valence_states_at_300_K_per_cm3": 2.2e+19, "valence_top_at": "zone-boundary point k = (0.5, 0, −0.5)", "distance_to_the_next_valence_band_eV": 0.13}, "ground_state": {"method": "r²SCAN+rVV10", "program": "dft", "energy_above_hull_meV_per_atom": 30, "magnetic_order": "none"}, "notes_on_the_results": {"notes": ["Electrons, whose edge lies at the zone-boundary point k = (0, 0.5, 0.5): 7.36 mₑ along b, 230 along [101] and 1400 at 5° from [10−1], with a harmonic mean of 21.3. Their density-of-states mass, with all bands and valleys, is 19.1 mₑ. At the edge's own wavevector, the next band lies 0.06 eV higher. Among the states within 0.1 eV of the edge, that vertical distance falls to zero.", "HSE06 puts the conduction bottom at zone-boundary point k = (0.5, 0.5, 0), so the electrons' masses may differ from these.", "The gap of these bands, 0.81 eV, is well under HSE06's with spin–orbit coupling, 1.46, so their edges may be other states than the real ones, or have other shapes.", "The conduction band may be cerium's 4f, which r²SCAN misplaces.", "A check of the slopes at some points suggests that the interpolation makes the electrons about 10% too heavy.", "The remaining notes are on the crystal's structure and ground state.", "At its size, the gap in r²SCAN+rVV10 is typically 20 to 40% too narrow, by our tests, and can be under half the real one.", "Its Ce comes out tetravalent, with no moment, which is doubtful in a compound without N, O, F or Cl: in our tests Ce was trivalent in all 30 such compounds that had a gap and a measured structure, though most of their formulas ask for that. So the real crystal, if it exists, may have moments on Ce, and then a narrower gap or none, whatever the method's usual error."], "on_the_method": {"known_error": "We have no test on bands as narrow as its electrons', whose masses depend strongly on the functional, and whose real carriers often hop as small polarons."}}, "run_times": {"this_property": ["r²SCAN+rVV10 single point with band energies, 5 runs (8 atoms, 80 k-points): from 12 s (bands at 52 k-points) to 27 s (bands at 320 k-points) on 16 vCPUs (Intel Xeon), summing to 1.7 min.", "BoltzTraP2, band interpolation and Boltzmann transport (8 atoms, 11 bands, 570 irreducible k-points): 6 s on 4 vCPUs (AMD EPYC).", "Together these used 28 vCPU-minutes."]}}